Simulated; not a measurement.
{"formula": "WAl", "space_group": "Fd-3m", "property": "orbital make-up of the electronic states", "method": {"name": "r²SCAN, with Löwdin's projections of the states", "program": "our DFT code", "known_error": "In our tests on 61 crystals, our DFT code and VASP agreed within 0.05 eV on a centre and 1 point on a share nine times in ten, but another choice of orbitals often changes a share by 10 to 60% of itself, and typically moves a centre by 0.1 eV, or by 0.3 for an early metal's d and 0.7 for a metal's p."}, "notes": ["Our DFT code projects the states on free atoms' orbitals, made orthogonal by Löwdin's method, and our own script averages over energy, so counts and shares are approximate.", "A shell's centre is the mean energy of the middle 80% of its filled states, over all its element's atoms, and its marks are the means around their 10% and 90% points. Its count includes its share of the bonds, so a formally empty shell has one too.", "Energies are from the Fermi level, and states are counted down to −17 eV. A shell may have gaps between its marks, so its centre is a mean and needn't be a level. Weight in a distant band can pull a mark far out, and the centre too.", "Densities of states are of both spins, and are converged to about 5%, except beside narrow peaks and in dips. Those at the Fermi level are averaged over about 0.1 eV, so beside a steep edge they take in its tail.", "The rest of the states lies in shells that aren't named, such as most elements' outer s, or in no orbital, as between the atoms. Most metals' empty p shells aren't projected on, so their neighbours' counts and shares take in part of that weight.", "These states are calculated without spin–orbit coupling, which would split W 5d."], "caution": "The crystal's structure or ground state is in some doubt; see the notes after the results.", "structure": {"origin_choice": 2, "cell": {"a": 6.22}, "sites": [["W", "8a", 0.125, 0.125, 0.125], ["Al", "8b", 0.375, 0.375, 0.375]], "relaxed_in": "r²SCAN", "starting_structure": "a calculated one from the Alexandria database"}, "values": {"filled_shells": {"W 5d": {"electrons_per_atom": 5.2, "centre_eV": -2.55, "lower_mark_eV": -5.5, "upper_mark_eV": -0.9}, "Al 3p": {"electrons_per_atom": 2.2, "centre_eV": -4.25, "lower_mark_eV": -7.9, "upper_mark_eV": -1.2}}, "states_at_the_fermi_level_per_eV_per_atom": 0.18, "mean_states_per_eV_per_atom_in_ranges_from_the_fermi_level": {"−1.5 to 0 eV": 0.54, "−0.3 to 0 eV": 0.25, "0 to 0.3 eV": 0.16, "0 to 1.5 eV": 0.32}, "shares_at_the_fermi_level_percent": {"W 5d": 64, "Al 3p": 20, "the rest": 16}, "states_at_the_fermi_level_per_eV_per_atom_of_its_element": {"W 5d": 0.23, "Al 3p": 0.072}}, "ground_state": {"method": "r²SCAN", "program": "our DFT code", "energy_above_hull_meV_per_atom": 78, "magnetic_order": "none"}, "notes_on_the_results": {"notes": ["Within 1.5 eV of the Fermi level the density of states, per eV and atom and averaged over about 0.1 eV, is highest (1.26) at −1.45 eV. It stays above half of that from −2.48 to −1.27 eV, which reaches beyond those 1.5 eV. Within 1.5 eV of the Fermi level it is lowest (0.13) at +0.05 eV.", "The remaining notes are on the crystal's structure and ground state.", "Another structure of this formula, one from Alexandria in space group P4/nmm, lies 51 meV per atom below the crystal."]}, "run_times": {"this_property": ["Our DFT code, r²SCAN single point with density of states (4 atoms, 10×10×10 k-mesh, 18×18×18 k-mesh for the density of states): 14 s on 4 vCPUs (Intel Xeon)."]}}